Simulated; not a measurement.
{"formula": "La6In5Bi", "space_group": "Immm", "property": "optical response and colour of a metal", "method": {"name": "r²SCAN", "program": "dft", "known_error": "In our tests on 21 metals, its reflectance near 633 nm missed the measured one by 4 percentage points in the median, but by 19 to 28 in copper, TiN and AuAl₂, and in an earlier test by 38 in VN."}, "notes": ["The spectrum is that of independent particles, without local fields or spin–orbit coupling. The free electrons' damping isn't calculated, but taken as 0.1 eV. The transitions between bands are smeared by 0.1 eV, and their lifetimes, which would smooth peaks and dips, are left out.", "A reflectance is a flat surface's at normal incidence, and the colour is that of its mirror reflection in daylight. They and ε are means over polarisations. The film is free-standing and has that mean ε, and the sunlight is AM1.5G. The sphere is far smaller than the wavelength, and a value for a range is a mean over photon energy.", "r²SCAN misplaces the f levels of La, so the transitions from or to them are unreliable.", "The lowest plasmon is taken as the first energy at which ε₁ rises through zero with an ε₂ under 2, or under 5 if that zero is sharp. The strongest peak of energy loss can lie far higher. Over 8 eV ε₁ often grazes zero, so the plasmon can be many eV wide, and another zero could have counted. Its energy hasn't been tested against measurement."], "structure": {"cell": {"a": 5.24, "b": 8.993, "c": 15.772}, "sites": [["La", "4g", 0, 0.2498, 0], ["La", "8l", 0, 0.2488, 0.3348], ["In", "2b", 0, 0.5, 0.5], ["In", "4i", 0, 0, 0.167], ["In", "4j", 0.5, 0, 0.3225], ["Bi", "2c", 0.5, 0.5, 0]], "relaxed_in": "r²SCAN", "starting_structure": "a calculated one from the Alexandria database"}, "values": {"unscreened_plasma_energy_of_free_electrons_eV": 3.25, "least_unscreened_plasma_energy_over_polarisations_eV": 2.83, "polarisation_of_plasmon_and_onset": "along a", "lowest_plasmon_eV": 11.69, "interband_onset_eV": null, "reflectance_percent": {"450 nm": 52, "550 nm": 58, "633 nm": 61, "650 nm": 60}, "permittivity_at_633_nm": {"ε1": -5.2, "ε2": 24}, "interband_ε2": {"0.5 eV": 52, "0.75 eV": 43, "1 eV": 28, "1.25 eV": 25, "1.5 eV": 23, "2 eV": 23, "3 eV": 11, "5 eV": 7.3}, "plasmonic_quality_−ε1/ε2_at_633_nm": 0.21, "colour_CIELAB": {"L*": 81, "a*": 0, "b*": 6, "C*": 6}, "sunlight_absorbed_by_an_opaque_piece_percent": 42, "daylight_through_a_10_nm_film_percent": 24, "width_of_hyperbolic_range_eV": 0.0, "absorption_of_a_small_sphere_in_water_um2_per_um3": {"400 to 700 nm": 19, "700 to 1350 nm": 5.5}, "mean_interband_ε2_from_800_to_2500_nm": 32}, "ground_state": {"method": "r²SCAN", "program": "dft", "energy_above_hull_meV_per_atom": 81, "magnetic_order": "none"}, "notes_on_the_results": {"notes": ["The free electrons' plasma energy is 3.25 eV (3.5 along a, 2.8 along b and 3.3 along c). The plasmon is given for light polarised along a, where the crystal conducts best. That polarisation's ε₁ first rises through zero at 1.22 eV, but with an ε₂ of 25 that is too damped to count as a plasmon. The lowest zero that is sharp, or has little loss, is the plasmon at 11.69 eV.", "For light polarised along a, the ε₂ of the transitions between bands is already over 1 at 0.3 eV, the lowest energy that is looked at, so no onset is given. A clear window, in which it stays under 1 just above the plasmon, is looked for only where the plasmon lies under 5 eV.", "At 633 nm, depending on the polarisation, it reflects 62% along a, 60% along b and 61% along c, a contrast of 2 points.", "The absorption of a small sphere of it in water has no strong, clear peak between 0.5 and 5 eV, but rises to 69 μm² per μm³ by 5 eV. The sphere's plasmon needs ε₁ near −3.5 and a small ε₂.", "From 4.04 eV to 5.20 eV, ε₁ is negative for one polarisation and positive for another, and that is the widest of several such stretches. But to count as hyperbolic it has to be larger in size than ε₂ in both, and no such range is 0.05 eV wide. Within that stretch it comes nearest at 4.24 eV, where ε is −2.8 + 8.9i along a, 1.0 + 6.7i along b and −3.4 + 8.1i along c."]}, "run_times": {"this_property": ["r²SCAN single point with independent-particle optics (12 atoms, 192 k-points, 96-point k-mesh for the optics, 247 bands, k·p interpolation between the k-points): 4.5 min on 4 vCPUs (AMD EPYC)."]}}